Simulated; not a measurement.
{"formula": "Bi4Ge3O12", "space_group": "I-43d", "property": "relaxed structure and ground state", "method": {"name": "LAK", "program": "VASP 6.6.1", "in_general": "The crystal is relaxed with density functional theory in VASP, a plane-wave PAW code, using LAK, a meta-GGA functional, with spin. DFT starts from a learned potential's guess (PET-MAD or PET-OMat) where that lies near the starting structure, and from the starting structure too where the guess goes far. A few collinear magnetic orders are tried wherever a moment survives, and the relaxation keeps the starting symmetry unless such an order lowers it. All this is at 0 K, for perfectly ordered crystals, without zero-point energy, spin–orbit coupling, a Hubbard U or long-range dispersion forces. VASP gives the energies, forces and stresses, and our own optimiser moves the atoms and the cell, with the stress corrected for the finite cutoff.", "caveats": ["Spin–orbit coupling, which is left out, may narrow this gap. In our tests on 266 insulators with bismuth, pooled over methods from PBE and r²SCAN to hybrids and G₀W₀, it took 0.45 eV off the gap in the median, and up to 1.7."]}, "values": {"volume_Å3_per_atom": 16.02, "density_g_per_cm3": 6.8, "formation_energy_eV_per_atom": -1.635, "band_gap_eV": 4.17, "least_direct_gap_eV": 4.23, "magnetic_order": "none"}, "structure": {"cell": {"a": 10.678}, "sites": [["Bi", "16c", 0.0875, 0.0875, 0.0875], ["Ge", "12a", 0.375, 0, 0.25], ["O", "48e", 0.0386, 0.1231, 0.681]], "relaxed_in": "LAK", "starting_structure": "a measured one from the Crystallography Open Database", "before_relaxation": {"space_group": "I-43d", "cell": {"a": 10.524}, "sites": [["Bi", "16c", 0.0875, 0.0875, 0.0875], ["Ge", "12a", 0.375, 0, 0.25], ["O", "48e", 0.0377, 0.1233, 0.6805]]}}, "measured": ["Measured at an unlisted temperature: a = 10.524 Å (Kristallografiya 35, 361, 1990; COD 1536787). The relaxed volume is 4.5% larger. In the measured cell, the relaxed fractional coordinates put every atom within 0.02 Å of its measured place."], "notes_on_the_results": {"notes": ["Relaxed Bi₄Ge₃O₁₂: space group I-43d, 38 atoms in the primitive cell, 16.02 Å³ per atom, 6.80 g/cm³", "Neighbours: Bi has 6 O (3 at 2.20 and 3 at 2.65 Å) [BiO₃ trigonal pyramid]. Ge has 4 O at 1.77 Å [GeO₄ tetrahedron, angles 106 to 117°]. O has 1 Ge at 1.77 Å and 2 Bi at 2.20 and 2.65 Å. The shortest Bi–Ge distance is 3.65 Å and Bi–Bi 3.94 Å.", "Formation energy: −1.635 eV per atom, from rhombohedral Bi (space group R-3m), Ge (space group Fd-3m) and O₂ molecules.", "Magnetism: no moments survive from a start with parallel spins.", "Band gap (LAK): 4.17 eV, indirect, from H to a point near k = (0.53, 0, 0). At their nearest, the two edges' k-points lie 0.27 Å⁻¹ apart. The least direct gap is 4.23 eV, at a point near k = (0.8, 0, 0). Spin–orbit coupling, which is left out, may narrow this gap. In our tests on 266 insulators with bismuth, pooled over methods from PBE and r²SCAN to hybrids and G₀W₀, it took 0.45 eV off the gap in the median, and up to 1.7. Here k is in the reciprocal axes of the conventional cell."]}, "run_times": {"this_calculation": ["The learned potential PET-MAD, first guess at the structure, which DFT may not use (38 atoms): 11 s on 4 vCPUs (AMD EPYC).", "VASP, LAK single point, 2 runs (38 atoms): 11 min (2×2×2 k-mesh, spin-polarised, light settings) and 17 min (32 k-points) on 4 vCPUs (AMD EPYC).", "The learned potential PET-OMat, finite-difference Hessian to precondition DFT's relaxation (38 atoms): 11 s on 4 vCPUs (AMD EPYC).", "VASP, LAK relaxation (38 atoms, 2×2×2 k-mesh, 4 steps): 14 min on 16 vCPUs (AMD EPYC).", "VASP, LAK single point with band energies (38 atoms, 3×3×3 k-mesh, bands at 65 k-points): 31 min on 16 vCPUs (AMD EPYC).", "Together these used 14 vCPU-hours."]}}